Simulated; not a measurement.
{"formula": "Ni2Rh2Ir5", "space_group": "C2/m", "property": "orbital make-up of the electronic states", "method": {"name": "r²SCAN, with Löwdin's projections of the states", "program": "our DFT code", "known_error": "In our tests on 61 crystals, our DFT code and VASP agreed within 0.05 eV on a centre and 1 point on a share nine times in ten, but another choice of orbitals often changes a share by 10 to 60% of itself, and typically moves a centre by 0.1 eV, or by 0.3 for an early metal's d and 0.7 for a metal's p."}, "notes": ["Our DFT code projects the states on free atoms' orbitals, made orthogonal by Löwdin's method, and our own script averages over energy, so counts and shares are approximate.", "A shell's centre is the mean energy of the middle 80% of its filled states, over all its element's atoms, and its marks are the means around their 10% and 90% points. Its count includes its share of the bonds, so a formally empty shell has one too.", "Energies are from the Fermi level, and states are counted down to −12 eV. A shell may have gaps between its marks, so its centre is a mean and needn't be a level. Weight in a distant band can pull a mark far out, and the centre too.", "Densities of states are of both spins, and are converged to about 5%, except beside narrow peaks and in dips. Those at the Fermi level are averaged over about 0.1 eV, so beside a steep edge they take in its tail.", "The rest of the states lies in shells that aren't named, such as most elements' outer s, or in no orbital, as between the atoms. Most metals' empty p shells aren't projected on, so their neighbours' counts and shares take in part of that weight.", "These states are calculated without spin–orbit coupling, which would split Ir 5d.", "The remaining notes are on the crystal's structure and ground state.", "r²SCAN can give a metal moments that are too large, or that the real one lacks, and can choose the wrong order."], "values": {"filled_shells": {"Ni 3d": {"electrons_per_atom": 8.7, "centre_eV": -2.15, "lower_mark_eV": -4.3, "upper_mark_eV": -0.7}, "Rh 4d": {"electrons_per_atom": 8.2, "centre_eV": -3.33, "lower_mark_eV": -6.1, "upper_mark_eV": -0.8}, "Ir 5d": {"electrons_per_atom": 7.8, "centre_eV": -3.88, "lower_mark_eV": -6.6, "upper_mark_eV": -0.9}}, "states_at_the_fermi_level_per_eV_per_atom": 1.05, "mean_states_per_eV_per_atom_in_ranges_from_the_fermi_level": {"−1.5 to 0 eV": 1.21, "−0.3 to 0 eV": 1.03, "0 to 0.3 eV": 1.25, "0 to 1.5 eV": 0.96}, "shares_at_the_fermi_level_percent": {"Ir 5d": 52, "Ni 3d": 22, "Rh 4d": 21, "the rest": 5}, "states_at_the_fermi_level_per_eV_per_atom_of_its_element": {"Ni 3d": 1.03, "Rh 4d": 0.99, "Ir 5d": 0.99}}, "structure": {"cell": {"a": 11.33, "b": 3.769, "c": 5.986, "beta": 109.02}, "sites": [["Ni", "4i", 0.4436, 0, 0.6721], ["Rh", "4i", 0.1099, 0, 0.6599], ["Ir", "2a", 0, 0, 0], ["Ir", "4i", 0.2238, 0, 0.33], ["Ir", "4i", 0.3362, 0, 0.0048]], "relaxed_in": "r²SCAN", "starting_structure": "a calculated one from the Alexandria database"}, "ground_state": {"method": "r²SCAN", "program": "our DFT code", "energy_above_hull_meV_per_atom": 51, "magnetic_order": "antiferromagnetic"}, "notes_on_the_results": {"notes": ["Within 1.5 eV of the Fermi level the density of states, per eV and atom and averaged over about 0.1 eV, is highest (1.57) at −1.45 eV. Within 1.5 eV of the Fermi level it is lowest (0.38) at the upper end of that range."]}, "run_times": {"this_property": ["Our DFT code, r²SCAN single point with density of states (18 atoms, 240 k-points, 1,122-point k-mesh for the density of states, spin-polarised): 7.6 min on 16 vCPUs (Intel Xeon)."]}}